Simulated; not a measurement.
{"formula": "Nb2FePdSn2", "space_group": "I-42d", "property": "band gap under pressure", "method": {"name": "r²SCAN, from cells of slightly less and more volume with the shape and atoms relaxed, at 0 K", "program": "dft", "known_error": "In our tests of r²SCAN on nine mostly stiff crystals without moments, the gap's dE/d ln V was on average 1.0 eV from the measured one and its dE/dP 7 meV per GPa, though a soft crystal's error per GPa can be many times that."}, "notes": ["The slopes leave out spin–orbit coupling, which can change them.", "The remaining notes are on the crystal's structure and ground state.", "r²SCAN puts the magnetic metals Cr, Fe and Co too low in energy beside many of their compounds, so one that has been made can seem unstable, most of all where that element is among its competing phases.", "In an intermetallic compound, boride, carbide or silicide of a transition metal, the gap in r²SCAN can be too wide as well as too narrow."], "caution": "Some of these results are doubtful; see the notes after them.", "structure": {"cell": {"a": 6.101, "c": 12.091}, "sites": [["Nb", "8d", 0.2289, 0.25, 0.125], ["Fe", "4a", 0, 0, 0], ["Pd", "4b", 0, 0, 0.5], ["Sn", "8d", 0.7554, 0.25, 0.125]], "relaxed_in": "r²SCAN", "starting_structure": "a calculated one from the Open Quantum Materials Database"}, "values": {"gap_slope_with_pressure_meV_per_GPa": 4.6, "gap_slope_with_log_volume_eV": -0.73, "least_direct_gap_slope_with_log_volume_eV": -0.72, "hydrostatic_bulk_modulus_GPa": 160}, "ground_state": {"method": "r²SCAN", "program": "dft", "energy_above_hull_meV_per_atom": 48, "band_gap_eV": 0.66, "band_gap_with_spin_orbit_eV": 0.65, "magnetic_order": "none"}, "notes_on_the_results": {"notes": ["With 2% less and more volume (steps of 0.02 in ln V), and the shape and atoms relaxed, the pressure changes by +3.35 and −3.06 GPa, which is a bulk modulus of 160 GPa. Each 1% of volume changes a by 0.33% and c by 0.33%.", "The r²SCAN gap changes by +15 meV when squeezed and by −14 meV when stretched, so dE/d ln V is −0.73 eV and dE/dP is 4.6 meV per GPa.", "The least direct gap changes by +14 meV when squeezed and by −15 meV when stretched, so its dE/d ln V is −0.72 eV and its dE/dP is 4.5 meV per GPa.", "A slope of under 1 eV in the volume is within the method's error, so even its sign is unsure."]}, "run_times": {"this_property": ["r²SCAN relaxation in a fixed cell, 5 runs (12 atoms, 200 k-points): from 9 s (1 step) to 18 s (4 steps) on 16 vCPUs (AMD EPYC), summing to 68 s.", "r²SCAN single point with band energies, 3 runs (12 atoms, 5×5×5 k-mesh): from 25 s (bands at 34 k-points) to 29 s (bands at 40 k-points) on 4 vCPUs (AMD EPYC), summing to 80 s.", "Together these used 23 vCPU-minutes."]}}